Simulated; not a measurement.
{"formula": "C10H12Nd2O14", "space_group": "P-1", "property": "electronic permittivity and Born charges", "method": {"name": "HSE06 perturbation theory, with the ions held, on the structure from r²SCAN+rVV10", "program": "our DFT code", "known_error": "In our tests of HSE06 on 19 crystals without moments, the electronic permittivity was typically 2% from the measured one, and at worst 35% too low, but no tested crystal was molecular or hydrogen-bonded or had 4f in the core."}, "notes": ["The indices and the reflectance, at normal incidence, hold well below the gap and above the vibrations, and the polarisability is by Clausius and Mossotti's relation. A single permittivity is a mean over directions, and the single index and the reflectance follow from the mean electronic permittivity. The principal indices are listed lowest first, and the birefringence is their spread.", "Tensors have x along a and y in the plane of a and b, and a Born tensor is that of the atom at its site's listed position, with a row for each direction of the field. An element's sites are numbered in the structure's order.", "The structure's stability wasn't tested in HSE06.", "The remaining notes are on the crystal's structure and ground state.", "Nd is calculated as trivalent, with its 4f electrons held in the core, so their moment and levels are left out. Its PAW file is pslibrary's, regenerated with an added f projector that was set by agreement with VASP.", "The gap in r²SCAN+rVV10 is usually too narrow, but the 4f levels that are left out, above all Pr's and Tb's, can really lie inside a wide gap, and make the real one narrower still."], "values": {"electronic_permittivity": 2.62, "refractive_index": 1.62, "principal_refractive_indices": [1.588, 1.605, 1.662], "birefringence": 0.074, "reflectance_below_the_gap": 0.056, "electronic_polarisability_Å3_per_formula_unit": 30.9, "electronic_permittivity_tensor": [[2.56, -0.03, 0], [-0.03, 2.58, 0.08], [0, 0.08, 2.72]], "born_charges_e": [{"site": "Nd", "mean": 3.96, "tensor": [[3.61, -0.35, -0.15], [-0.05, 4.12, 0.14], [-0.25, 0.31, 4.16]]}, {"site": "H1", "mean": 0.07, "tensor": [[0.02, -0.03, -0.03], [0.02, 0.08, 0.01], [-0.02, -0.01, 0.1]]}, {"site": "H2", "mean": 0.05, "tensor": [[0.02, -0.01, 0.03], [0.03, 0.12, 0.04], [0.06, 0.07, 0.02]]}, {"site": "H3", "mean": 0.65, "tensor": [[0.31, -0.01, -0.12], [-0.02, 0.44, -0.12], [-0.08, -0.17, 1.19]]}, {"site": "H4", "mean": 0.11, "tensor": [[0.15, 0.03, -0.05], [-0.05, 0.17, -0.06], [-0.01, -0.08, 0.01]]}, {"site": "H5", "mean": 0.06, "tensor": [[-0.04, 0.06, -0.04], [0.03, 0.07, -0.05], [-0.05, -0.03, 0.15]]}, {"site": "H6", "mean": 0.68, "tensor": [[1.01, 0.2, 0.42], [0.25, 0.49, 0.15], [0.41, 0.13, 0.54]]}, {"site": "C1", "mean": 1.63, "tensor": [[1.35, -0.36, -0.4], [-0.56, 1.89, 1.22], [-0.5, 1.15, 1.65]]}, {"site": "C2", "mean": 1.7, "tensor": [[1.46, -0.77, -0.33], [-0.77, 1.23, -0.46], [-0.07, -0.78, 2.4]]}, {"site": "C3", "mean": -0.12, "tensor": [[-0.17, 0.29, 0.08], [0.17, -0.21, -0.01], [0.01, -0.08, 0.02]]}, {"site": "C4", "mean": 1.71, "tensor": [[1.13, 0.9, 0.45], [0.66, 1.43, -0.41], [0.48, -0.2, 2.58]]}, {"site": "C5", "mean": -0.11, "tensor": [[0, -0.33, 0.15], [-0.09, -0.31, -0.03], [0.04, -0.04, -0.02]]}, {"site": "O1", "mean": -1.66, "tensor": [[-1.1, 0.53, -0.11], [0.51, -1.55, 0.53], [-0.45, 0.98, -2.33]]}, {"site": "O2", "mean": -1.37, "tensor": [[-1.17, 0.46, 0.42], [0.3, -1.15, 0.13], [0.64, -0.1, -1.78]]}, {"site": "O3", "mean": -1.56, "tensor": [[-1.4, 0.25, 0.11], [0.07, -1.77, -0.96], [-0.12, -0.96, -1.52]]}, {"site": "O4", "mean": -1.63, "tensor": [[-1.2, -0.46, -0.54], [-0.32, -1.05, 0.32], [-0.78, -0.18, -2.65]]}, {"site": "O5", "mean": -1.43, "tensor": [[-1.33, 0.3, 0.33], [0.65, -1.69, -0.75], [0.58, -0.67, -1.28]]}, {"site": "O6", "mean": -1.46, "tensor": [[-1.1, -0.51, -0.08], [-0.56, -1.32, 0.36], [0.18, 0.67, -1.97]]}, {"site": "O7", "mean": -1.26, "tensor": [[-1.54, -0.19, -0.14], [-0.27, -0.97, -0.03], [-0.07, -0.01, -1.25]]}]}, "structure": {"cell": {"a": 6.852, "b": 7.363, "c": 7.971, "alpha": 102.09, "beta": 104.39, "gamma": 100.54}, "sites": [["Nd", "2i", 0.0382, 0.1006, 0.282], ["H", "2i", 0.2017, 0.4784, 0.0433], ["H", "2i", 0.3302, 0.6504, 0.9571], ["H", "2i", 0.3817, 0.1438, 0.1047], ["H", "2i", 0.4439, 0.6679, 0.3595], ["H", "2i", 0.4501, 0.4671, 0.782], ["H", "2i", 0.5278, 0.2181, 0.302], ["C", "2i", 0.1187, 0.5384, 0.5225], ["C", "2i", 0.152, 0.7535, 0.1219], ["C", "2i", 0.2918, 0.6271, 0.0769], ["C", "2i", 0.3427, 0.1735, 0.7431], ["C", "2i", 0.484, 0.6577, 0.2345], ["O", "2i", 0.0564, 0.8248, 1.0023], ["O", "2i", 0.1308, 0.789, 0.2759], ["O", "2i", 0.1981, 0.6996, 0.6362], ["O", "2i", 0.2062, 0.0999, 0.5904], ["O", "2i", 0.2135, 0.4356, 0.4457], ["O", "2i", 0.3231, 0.1079, 0.8737], ["O", "2i", 0.3816, 0.1627, 0.23]], "relaxed_in": "r²SCAN+rVV10", "starting_structure": "a measured one from the Crystallography Open Database"}, "ground_state": {"method": "r²SCAN+rVV10", "program": "our DFT code", "energy_above_hull_meV_per_atom": 89, "magnetic_order_without_4f_moments": "none"}, "run_times": {"this_property": ["Our DFT code, HSE06 single point (38 atoms, 8 k-points): 53 s on 16 vCPUs (AMD EPYC).", "Our DFT code, HSE06 DFPT permittivity and Born charges with their ground state (38 atoms, 8 k-points): 8.0 min on 16 vCPUs (Intel Xeon).", "Together these used 2.4 vCPU-hours."]}}